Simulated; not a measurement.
{"material": "amorphous In₅₈Ga₁₉Sn₁₆Ge₇ oxide", "family": "amorphous oxide semiconductors", "design": {"base": "In", "second": "Ge", "second_percent": 7, "third": "Ga", "third_percent": 19, "fourth": "Sn", "fourth_percent": 16}, "nominal_atomic_percent": {"Ga": 7.27, "Ge": 2.68, "In": 22.18, "O": 61.76, "Sn": 6.12}, "method": "One cell of this glass, which learned potentials quenched from the melt and DFT then relaxed. One cell's values scatter about the glass's. Springs kept the hot anions from pairing. So fast a quench leaves more disorder than a real glass has, and the composition may really crystallise or unmix. VASP then calculated the cells in r²SCAN+rVV10 at one k-point, without spin. A cell counts as relaxed if no force is over 0.15 eV/Å. A learned potential proposes how the ions follow a strain or a field, and directions in which it slides are pinned. That can leave one cell's modulus a fifth too high. The moduli are Voigt's averages, an upper bound. Neighbours are counted within 1.32 times the cation's usual distance to its three nearest anions, and their means are over the cations. The mean bond length averages each kind of bond's median. The formation energy is from the elements' crystals and molecules, whose runs had their own cutoff and k-meshes, with no correction. The electrons' responses are plain r²SCAN's. ε∞ is from our DFT code, by perturbation theory on a 3×3×3 mesh, with the cells as VASP had relaxed them. The ions' part of κ is VASP's, with Born charges from a finite field at one k-point. The spectrum is VASP's, of independent electrons on a 3×3×3 mesh, with the empty bands raised by HSE06's shift. Tauc's line is fitted where α is 30,000 to 200,000 per cm, and no gap is given where it ends well below the cells' lowest transitions. The index is at 633 nm, from our DFT code's ε∞, with that spectrum's dispersion.", "check_against_measurements": {"summary": "Against measurements on dense films and bulk glasses of oxides and oxynitrides, this method's mean error, and its root-mean-square error in a change, were: density 1% low and 5% (45 cases); Young's modulus 18% low and 21% (29 cases); index 1% high and 3% (34 cases); dielectric constant κ 3% low and 37% (76 cases); Tauc gap 13% low and 23% (31 cases, and 1 with no value). Over amorphous materials of all sorts, they were 1% high and 2% for 50 bond lengths, and 1% high and 13% for 53 coordination numbers. No formation energy or thermal conductivity was compared. Those cases had ε∞ from VASP's finite field at one k-point, so the index and κ with our DFT code's ε∞ haven't been compared with measurements.", "properties": {"density": {"bar": "met", "least_change_taken_as_resolved": "12%"}, "Young's modulus": {"bar": "missed, with an error in a change of 21% (23% among films), against a bar of 11% and 64% for predicting no change", "least_change_taken_as_resolved": "26%"}, "refractive index": {"bar": "missed, with an error in a change of 4.1% among films, against a bar of 3.5% and 19% for predicting no change", "least_change_taken_as_resolved": "7%"}, "dielectric constant κ": {"bar": "missed, with an error in a change of 37% (45% among films), against a bar of 15% and 90% for predicting no change", "least_change_taken_as_resolved": "57%"}, "mean bond length": {"bar": "missed, with an error in a change of 2.7% among films, against a bar of 2% and 22% for predicting no change", "least_change_taken_as_resolved": "4%"}, "mean coordination number": {"bar": "missed, with an error in a change of 13% (15% among films), against a bar of 10% and 69% for predicting no change", "least_change_taken_as_resolved": "17%"}}}, "atoms_in_the_cell": {"Ga": 7, "Ge": 3, "In": 23, "O": 63, "Sn": 6}, "density_g_per_cm3": 6.44, "youngs_modulus_gpa": 111.974, "mean_coordination": 5.59, "mean_bond_length_angstrom": 2.08, "formation_energy_ev_per_atom": -1.803, "static_dielectric_constant": 14.913, "refractive_index": 2.104, "bulk_modulus_gpa": 103.089, "shear_modulus_gpa": 42.447, "electronic_dielectric_constant": 4.214, "hse06_gap_between_levels_at_gamma_ev": 2.564, "failures": [], "structure_from_the_learned_potential": {"cubic_cell_side_angstrom": 10.985, "positions_angstrom": {"Ga": [[3.791, 0.259, 1.384], [7.482, 10.703, 0.079], [10.898, 5.122, 3.029], [1.146, 5.525, 7.756], [7.065, 5.649, 6.676], [1.857, 8.004, 4.58], [3.469, 6.164, 0.618]], "Ge": [[10.591, 9.489, 10.161], [4.178, 6.041, 6.397], [7.052, 8.107, 9.026]], "In": [[6.011, 2.442, 0.37], [8.841, 8.191, 1.728], [9.635, 6.363, 9.358], [2.73, 5.196, 3.488], [9.57, 8.207, 6.731], [1.398, 8.461, 1.611], [2.657, 2.966, 1.109], [0.041, 0.825, 1.041], [7.984, 5.533, 3.585], [1.103, 2.65, 8.712], [6.564, 10.846, 3.22], [10.718, 4.002, 0.119], [2.704, 0.244, 4.0], [1.452, 9.96, 7.138], [4.297, 4.328, 8.956], [4.412, 9.025, 6.841], [3.951, 8.634, 9.965], [5.023, 3.199, 4.325], [8.144, 3.035, 9.03], [7.787, 2.722, 5.773], [6.958, 8.429, 5.03], [6.993, 5.518, 0.322], [9.87, 0.742, 7.389]], "O": [[9.416, 10.197, 6.005], [7.061, 9.327, 1.379], [1.229, 6.697, 3.409], [8.839, 4.723, 10.366], [9.743, 0.811, 2.765], [8.373, 6.9, 5.331], [9.582, 6.294, 2.355], [7.04, 3.79, 1.682], [5.371, 5.057, 7.388], [6.974, 6.742, 2.18], [8.112, 9.318, 8.178], [0.491, 4.935, 9.413], [5.493, 8.994, 3.639], [2.384, 9.234, 3.308], [1.074, 4.602, 1.598], [9.363, 3.932, 3.437], [7.204, 1.826, 3.94], [5.348, 7.892, 8.498], [7.804, 7.319, 10.457], [6.214, 9.916, 6.296], [3.446, 4.535, 10.84], [2.097, 0.93, 1.972], [5.138, 6.971, 0.112], [2.846, 9.007, 8.291], [3.224, 2.668, 8.334], [4.698, 0.19, 8.161], [3.868, 6.658, 2.368], [3.21, 7.525, 5.772], [7.13, 0.975, 1.466], [4.161, 9.516, 0.9], [4.154, 1.648, 0.258], [4.588, 0.642, 3.042], [9.838, 2.121, 5.735], [2.83, 2.149, 5.194], [10.73, 9.787, 8.436], [5.479, 2.165, 6.029], [5.72, 6.971, 5.956], [7.83, 1.337, 7.389], [0.533, 8.805, 5.587], [9.345, 10.483, 10.944], [7.104, 1.258, 9.858], [1.136, 2.341, 10.797], [6.78, 4.489, 4.907], [1.094, 1.066, 7.251], [2.985, 5.795, 7.818], [10.6, 9.142, 2.519], [3.201, 10.577, 5.981], [6.203, 4.005, 9.946], [10.825, 6.846, 7.675], [7.946, 6.826, 7.968], [8.245, 9.544, 3.733], [3.889, 3.654, 2.653], [10.359, 7.859, 10.776], [10.033, 2.129, 8.947], [3.847, 4.857, 5.157], [0.928, 3.86, 6.979], [6.364, 9.738, 9.854], [9.6, 2.421, 0.798], [8.076, 4.171, 7.274], [0.991, 4.117, 4.195], [2.363, 7.504, 0.04], [0.732, 0.567, 4.59], [0.979, 10.103, 0.114]], "Sn": [[5.392, 8.055, 1.89], [6.661, 10.913, 8.114], [0.782, 2.541, 5.426], [3.824, 1.44, 6.86], [10.14, 10.358, 4.125], [8.47, 2.401, 2.438]]}}, "structure_relaxed_by_dft": {"cubic_cell_side_angstrom": 10.932, "positions_angstrom": {"Ga": [[3.761, 0.277, 1.368], [7.42, 10.672, 0.085], [10.847, 5.102, 3.009], [1.169, 5.523, 7.708], [7.078, 5.64, 6.637], [1.814, 7.946, 4.526], [3.441, 6.142, 0.567]], "Ge": [[10.541, 9.45, 10.09], [4.169, 5.974, 6.361], [7.018, 8.099, 9.022]], "In": [[5.966, 2.472, 0.44], [8.779, 8.154, 1.701], [9.615, 6.329, 9.3], [2.735, 5.16, 3.456], [9.494, 8.184, 6.721], [1.411, 8.433, 1.541], [2.634, 2.965, 1.106], [0.035, 0.829, 1.031], [7.907, 5.465, 3.54], [1.093, 2.662, 8.669], [6.538, 10.793, 3.217], [10.658, 3.999, 0.131], [2.706, 0.223, 3.973], [1.454, 9.892, 7.072], [4.318, 4.295, 8.906], [4.402, 8.909, 6.758], [3.959, 8.65, 9.886], [4.991, 3.11, 4.313], [8.105, 3.025, 9.019], [7.764, 2.729, 5.776], [6.933, 8.383, 4.992], [6.962, 5.525, 0.344], [9.814, 0.718, 7.361]], "O": [[9.309, 10.149, 5.963], [6.982, 9.306, 1.391], [1.172, 6.62, 3.403], [8.789, 4.718, 10.324], [9.716, 0.797, 2.773], [8.316, 6.823, 5.318], [9.494, 6.225, 2.28], [7.031, 3.824, 1.746], [5.396, 5.017, 7.342], [6.899, 6.737, 2.213], [8.077, 9.341, 8.21], [0.487, 4.912, 9.353], [5.428, 8.974, 3.655], [2.372, 9.174, 3.259], [1.102, 4.623, 1.559], [9.341, 3.902, 3.479], [7.171, 1.804, 3.96], [5.335, 7.824, 8.457], [7.798, 7.323, 10.452], [6.199, 9.866, 6.274], [3.429, 4.5, 10.766], [2.071, 0.946, 1.976], [5.131, 6.934, 0.113], [2.826, 8.91, 8.211], [3.207, 2.665, 8.299], [4.633, 0.161, 8.157], [3.781, 6.664, 2.337], [3.138, 7.428, 5.72], [7.101, 1.003, 1.488], [4.092, 9.47, 0.904], [4.129, 1.654, 0.232], [4.582, 0.681, 3.024], [9.796, 2.092, 5.715], [2.844, 2.121, 5.151], [10.675, 9.738, 8.361], [5.454, 2.123, 6.056], [5.658, 6.978, 5.924], [7.786, 1.351, 7.377], [0.478, 8.781, 5.506], [9.288, 10.421, 10.904], [7.038, 1.267, 9.831], [1.116, 2.337, 10.748], [6.737, 4.459, 4.911], [1.136, 1.06, 7.225], [3.009, 5.758, 7.798], [10.561, 9.075, 2.47], [3.209, 10.485, 5.928], [6.191, 3.998, 9.937], [10.802, 6.848, 7.618], [7.936, 6.847, 7.94], [8.222, 9.45, 3.686], [3.938, 3.645, 2.602], [10.353, 7.815, 10.706], [9.99, 2.102, 8.918], [3.838, 4.787, 5.125], [0.936, 3.86, 6.91], [6.263, 9.692, 9.836], [9.533, 2.424, 0.806], [8.106, 4.181, 7.274], [1.028, 4.008, 4.092], [2.354, 7.486, 10.894], [0.741, 0.531, 4.592], [0.992, 10.09, 0.071]], "Sn": [[5.325, 8.035, 1.901], [6.598, 10.881, 8.081], [0.789, 2.509, 5.386], [3.773, 1.405, 6.848], [10.115, 10.259, 4.106], [8.447, 2.384, 2.469]]}}, "run_times": ["r²SCAN response to a field in our DFT code, 4 runs (97 to 102 atoms): 28 to 37 s each on one H100."]}